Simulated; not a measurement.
{"formula": "Mn3Sn", "space_group": "P6_3/mmc", "property": "phonon spectrum", "method": {"name": "harmonic phonons by finite displacements in r²SCAN", "program": "The DFT code for the forces and phonopy 4.13 for the interpolation, with our own scripts for the force constants and sums", "known_error": "In our tests on crystals that r²SCAN makes magnetic metals, the highest optical frequency at Γ, without any longitudinal shift, was typically 4% from the measured one and at worst 19% (12 crystals), but it gave a stable ferromagnet (hcp Co) a large imaginary mode in two programs."}, "notes": ["The force constants are from frozen waves at 6 distinct wavevectors, on a superlattice that is at least 9 Å across.", "Its magnetic state has less symmetry than its space group, as has any distortion that comes with it, which can split modes, and where it makes two kinds of one named point, the softer is listed.", "The electrons are smeared by 0.15 eV, which weakens any anomaly that comes from the Fermi surface.", "On a superlattice under 10 Å across the displacements may be off by 5% or more, since it has few of the long waves on which they rest.", "The sums over the modes are given whether or not the crystal survives to each temperature, and leave out anharmonicity, thermal expansion, the electrons' part and the spins' part.", "The k-points can move a metal's low modes far: in our tests a denser mesh raised one by half in one metal, and made a large imaginary one real in another.", "An instability that the Fermi surface causes between the calculated wavevectors could be missed, as could a weak one to a uniform strain.", "The Debye temperature is that of a Debye spectrum with the same mean frequency, and can lie far from the usual one, which rests on the sound waves.", "The dispersion's lines are in the reciprocal axes of the conventional cell, and run from Γ up to the wave that doubles the primitive cell. A point with * is interpolated, which is least sure for the lowest branches, and can make a real mode imaginary. On a superlattice under 10 Å across, a low mode with * can be off by half or more, as one was in our test of HfVGe. The moments make some equivalent directions unlike. Each line is only one of those, and its indices don't say which.", "The values leave out spin–orbit coupling.", "The remaining notes are on the crystal's structure and ground state.", "A real form can lie above another if it is made at high pressure or temperature. DFT can also misrank two forms, as r²SCAN puts rutile above anatase, and hcp Co above bcc.", "r²SCAN can give a metal moments that are too large, or that the real one lacks, and can choose the wrong order.", "r²SCAN's large moments on Mn made several metals' volumes over 5% too large in our tests."], "caution": "The crystal's structure or ground state is in some doubt; see the notes after the results.", "structure": {"cell": {"a": 5.743, "c": 4.621}, "sites": [["Mn", "6h", 0.8381, 0.6762, 0.25], ["Sn", "2c", "1/3", "2/3", 0.25]], "relaxed_in": "r²SCAN", "starting_structure": "a measured one from the Crystallography Open Database"}, "values": {"has_imaginary_modes": false, "highest_frequency_cm-1": 234, "optical_frequencies_at_gamma_cm-1": [92, 109, 110, 114, 124, 130, 135, 150, 152, 162, 168, 181, 194, 195, 196, 198, 206, 209, 212, 220, 230], "frequencies_at_zone_boundary_cm-1": {"M": [69, 77, 81, 89, 116, 122, 123, 126, 128, 136, 142, 144, 149, 163, 174, 182, 182, 195, 195, 200, 206, 207, 214, 220], "A": [78, 79, 82, 84, 111, 114, 116, 126, 130, 137, 142, 152, 159, 162, 165, 172, 172, 174, 213, 221, 221, 224, 229, 234], "L": [92, 96, 97, 104, 112, 117, 120, 126, 137, 144, 145, 148, 162, 165, 171, 174, 176, 187, 197, 200, 207, 210, 219, 221]}, "dispersion_cm-1": {"(ζ, 0, 0)": {"ζ = 0": [0, 0, 0, 92, 109, 110, 114, 124, 130, 135, 150, 152, 162, 168, 181, 194, 195, 196, 198, 206, 209, 212, 220, 230], "ζ = 1/8*": [21, 21, 36, 94, 109, 113, 114, 126, 128, 135, 148, 152, 161, 169, 180, 192, 194, 195, 199, 204, 207, 210, 217, 229], "ζ = 1/4*": [41, 42, 70, 96, 107, 110, 122, 124, 132, 138, 146, 152, 159, 172, 179, 184, 191, 194, 197, 202, 203, 206, 212, 226], "ζ = 3/8*": [60, 61, 89, 97, 102, 117, 121, 129, 139, 144, 145, 149, 155, 172, 173, 180, 184, 191, 193, 195, 201, 207, 208, 221], "ζ = 1/2": [72, 76, 78, 89, 120, 120, 123, 132, 137, 144, 144, 148, 154, 169, 174, 177, 181, 190, 191, 193, 198, 205, 214, 217]}, "(ζ, ζ, 0)": {"ζ = 0": [0, 0, 0, 92, 109, 110, 114, 124, 130, 135, 150, 152, 162, 168, 181, 194, 195, 196, 198, 206, 209, 212, 220, 230], "ζ = 1/6*": [49, 50, 78, 94, 106, 111, 121, 123, 134, 138, 139, 151, 157, 176, 177, 184, 191, 196, 197, 200, 201, 205, 214, 225], "ζ = 1/4*": [71, 74, 96, 96, 104, 109, 112, 129, 140, 143, 143, 147, 157, 170, 173, 179, 186, 188, 192, 199, 201, 206, 211, 219], "ζ = 1/3*": [83, 89, 90, 96, 101, 105, 117, 125, 137, 151, 152, 154, 158, 166, 167, 175, 183, 184, 186, 195, 203, 210, 211, 214], "ζ = 1/2": [72, 76, 78, 89, 120, 120, 123, 132, 137, 144, 144, 148, 154, 169, 174, 177, 181, 190, 191, 193, 198, 205, 214, 217]}, "(0, 0, ζ)": {"ζ = 0": [0, 0, 0, 92, 109, 110, 114, 124, 130, 135, 150, 152, 162, 168, 181, 194, 195, 196, 198, 206, 209, 212, 220, 230], "ζ = 1/8*": [22, 23, 42, 93, 108, 108, 113, 124, 132, 136, 146, 150, 162, 165, 180, 188, 190, 199, 200, 209, 215, 215, 222, 227], "ζ = 1/4*": [43, 46, 81, 97, 103, 105, 112, 124, 135, 138, 141, 147, 154, 165, 176, 178, 181, 205, 206, 213, 215, 222, 222, 229], "ζ = 3/8*": [62, 66, 92, 96, 106, 109, 113, 127, 131, 138, 140, 149, 152, 163, 169, 169, 175, 194, 211, 216, 219, 225, 227, 233], "ζ = 1/2": [78, 79, 82, 84, 111, 114, 116, 126, 130, 137, 142, 152, 159, 162, 165, 172, 172, 174, 213, 221, 221, 224, 229, 234]}}, "density_of_states": {"bin_width_cm-1": 20, "percent_of_modes": [0, 0, 1, 4, 10, 12, 13, 14, 13, 12, 17, 4]}, "mean_frequency_cm-1": 153, "mean_frequency_by_element_cm-1": {"Mn": 162, "Sn": 126}, "debye_temperature_of_the_mean_frequency_K": 294, "widest_gap_cm-1": 0, "zero_point_energy_meV_per_atom": 28.5, "vibrational_free_energy_meV_per_atom": {"50 K": 28, "100 K": 24, "200 K": 5, "298 K": -26, "600 K": -163, "1000 K": -405}, "vibrational_entropy_J_per_K_mol_atoms": {"50 K": 2.9, "100 K": 11.3, "200 K": 25.2, "298 K": 34.5, "600 K": 51.5, "1000 K": 64.1}, "isochoric_heat_capacity_J_per_K_mol_atoms": {"50 K": 7.2, "100 K": 16.8, "200 K": 22.4, "298 K": 23.8, "600 K": 24.6, "1000 K": 24.8}, "isochoric_specific_heat_at_298_K_J_per_g_K": 0.335, "mean_on_site_force_constant_N_per_m": {"Mn": 91, "Sn": 124}, "rms_displacement_along_one_axis_at_298_K_Å": {"Mn": 0.088, "Sn": 0.078}, "rms_displacement_along_one_axis_at_0_K_Å": {"Mn": 0.046, "Sn": 0.036}, "rms_displacement_by_axis_at_298_K_Å": {"Mn": {"c": 0.084, "perpendicular to c": 0.09}, "Sn": {"c": 0.079, "perpendicular to c": 0.078}}}, "ground_state": {"method": "r²SCAN", "program": "dft", "energy_above_hull_meV_per_atom": 17, "magnetic_order": "antiferromagnetic"}, "notes_on_the_results": {"notes": ["The zone's boundary is listed only where a wave doubles the cell. The softest mode there has 61% of its kinetic energy on Mn and 39% on Sn, and moves the atoms mostly perpendicular to c.", "The spectrum has no gap wider than 6 cm⁻¹.", "The forces are those of its calculated antiferromagnetic order at 0 K.", "The remaining notes are on the crystal's structure and ground state.", "The crystal lies 17 meV per atom above another structure of this formula, one built by analogy with a form of Ni₃Sn, in space group Pm-3m.", "A non-collinear magnetic order, of which none was calculated, is likely to be lower.", "In its magnetic order, a distortion strains the crystal by up to 0.4% and shifts atoms by up to 0.04 Å, which is averaged out in the structure that is given."]}, "run_times": {"this_property": ["r²SCAN single point, 67 runs (spin-polarised): from 2.3 min (16 atoms, 360 k-points) to 55 min (32 atoms, 180 k-points) on 16 vCPUs, summing to 19 h.", "phonopy, phonon spectrum and thermal properties from given force constants (8 atoms): 2 s on 4 vCPUs (Intel Xeon).", "phonopy, phonon density of states from given force constants (8 atoms): 2 s on 4 vCPUs (Intel Xeon).", "phonopy, phonon dispersion from given force constants (8 atoms): 1 s on 4 vCPUs (Intel Xeon).", "Together these used 307 vCPU-hours."]}}